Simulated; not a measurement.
{"formula": "Cs3Rb2CuSb2", "space_group": "R-3m", "property": "effective masses", "method": {"name": "r²SCAN+rVV10 without spin–orbit coupling or phonons, as the bare bands' conductivity masses, averaged over each edge's carriers at 300 K", "program": "The DFT code and BoltzTraP2 26.3.1", "known_error": "In our tests against HSE06 with spin–orbit coupling, r²SCAN's mean masses were 8% off for the electrons of 12 semiconductors and 13% off for the holes of nine, which were mostly too light."}, "notes": ["A carrier's mass is the harmonic mean over directions.", "The distance to the next band is the least at one k-point, among the states within 0.1 eV of the edge.", "Coordinates of k are in the reciprocal axes of the conventional cell.", "The remaining notes are on the crystal's structure and ground state.", "Without spin–orbit coupling, a narrow gap in r²SCAN+rVV10 of a compound of Sb, Te, Hg or Tl can be too wide as well as too narrow."], "values": {"electron_mass_mₑ": 0.24, "electron_masses_by_direction_mₑ": {"in the ab plane": 0.24, "along c": 0.25}, "electron_density_of_states_mass_mₑ": 0.24, "effective_density_of_conduction_states_at_300_K_per_cm3": 2.9e+18, "conduction_bottom_at": "Γ", "distance_to_the_next_conduction_band_eV": 0.7, "hole_mass_mₑ": 0.97, "hole_masses_by_direction_mₑ": {"in the ab plane": 1.1, "along c": 0.78}, "hole_density_of_states_mass_mₑ": 2.1, "effective_density_of_valence_states_at_300_K_per_cm3": 7.6e+19, "valence_top_at": "zone-boundary point k = (0.5, 0, 0.5)", "distance_to_the_next_valence_band_eV": 0.3}, "structure": {"cell": {"a": 6.281, "c": 29.402}, "sites": [["Cs", "3a", 0, 0, 0], ["Cs", "6c", 0, 0, 0.284], ["Rb", "6c", 0, 0, 0.1402], ["Cu", "3b", 0, 0, 0.5], ["Sb", "6c", 0, 0, 0.4161]], "relaxed_in": "r²SCAN+rVV10", "starting_structure": "a calculated one from the Open Quantum Materials Database"}, "ground_state": {"method": "r²SCAN+rVV10", "program": "dft", "energy_above_hull_meV_per_atom": 38, "magnetic_order": "none"}, "notes_on_the_results": {"notes": ["The remaining notes are on the crystal's structure and ground state.", "The crystal lies 38 meV per atom above another structure of this formula, one from OQMD in space group R-3m too but with its atoms arranged differently."]}, "run_times": {"this_property": ["r²SCAN+rVV10 single point with band energies, 2 runs (8 atoms, 32 k-points): 22 s (bands at 34 k-points) and 26 s (bands at 28 k-points) on 4 vCPUs (Intel Xeon).", "r²SCAN+rVV10 single point with band energies, 4 runs (8 atoms, 32 k-points): from 10 s (bands at 176 k-points) to 14 s (bands at 320 k-points) on 16 vCPUs (Intel Xeon), summing to 50 s.", "BoltzTraP2, band interpolation and Boltzmann transport (8 atoms, 4 bands, 377 irreducible k-points): 16 s on 4 vCPUs (AMD EPYC).", "Together these used 18 vCPU-minutes."]}}